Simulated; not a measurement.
{"formula": "YTaS4", "space_group": "C2/c", "property": "one free layer's structure and bands, and the energy to peel it off the crystal", "method": {"name": "r²SCAN+rVV10, with HSE06 for the gap that is marked so", "program": "dft", "known_error": "In our tests its exfoliation energies lay within the wide scatter of measurements for three crystals and 35% under the one measurement for a fourth, the gaps of 11 monolayers were on average a fifth narrower than tunnelling spectra give on a substrate (which itself narrows them), and the ionisation energies of three dichalcogenides were within 0.15 eV of the usual values on a substrate, so that with the narrow gaps their affinities came out 0.4 to 0.6 eV too large, while wide-gap BN's ionisation energy was 1.5 eV too small. Those tests were all without HSE06."}, "notes": ["Here k is in the reciprocal vectors of the layer's cell.", "The layer's other figures leave out spin–orbit coupling.", "The shortest contact between the crystal's layers is S–S.", "The layer was relaxed with about 14 Å of vacuum between its images, keeping its symmetry, and wasn't tested for distortions or unstable vibrations. Its cell is converged to about 0.3% by its stress, with any steps made between relaxations in fixed cells.", "The space group and the ground state are the bulk crystal's, as are the sizes of the errors in the later notes, though their warnings about the method hold for the layer too.", "The remaining notes are on the crystal's structure and ground state.", "The gap in r²SCAN+rVV10 is typically 20 to 30% too narrow, by our tests."], "caution": "Some of these results are doubtful; see the notes after them.", "structure": {"free_layer": {"layer_group_in_its_standard_setting": "p112/a", "cell": {"a": 6.275, "b": 6.317, "gamma": 106.33}, "columns": ["element", "x", "y", "height_Å"], "atoms": [["Y", 0.75, 0.0, -1.26], ["Y", 0.25, 0.0, 1.26], ["Ta", 0.25, 0.5, -1.35], ["Ta", 0.75, 0.5, 1.35], ["S", 0.0455, 0.2616, -2.857], ["S", 0.4545, 0.7384, -2.857], ["S", 0.5013, 0.2758, -0.691], ["S", 0.9987, 0.7242, -0.691], ["S", 0.0013, 0.2758, 0.691], ["S", 0.4987, 0.7242, 0.691], ["S", 0.5455, 0.2616, 2.857], ["S", 0.9545, 0.7384, 2.857]], "relaxed_in": "r²SCAN+rVV10"}, "bulk_crystal": {"cell": {"a": 7.605, "b": 14.973, "c": 6.235, "beta": 126.19}, "sites": [["Y", "4e", 0, 0.0881, 0.25], ["Ta", "4e", 0, 0.588, 0.25], ["S", "8f", 0.2315, 0.4546, 0.226], ["S", "8f", 0.211, 0.3093, 0.7364]], "relaxed_in": "r²SCAN+rVV10", "starting_structure": "a calculated one from the Alexandria database"}}, "values": {"exfoliation_energy_meV_per_Å2": 17.1, "exfoliation_energy_meV_per_atom": 55, "layer_band_gap_eV": 1.97, "layer_gap_is_direct": false, "layer_least_direct_gap_eV": 2.12, "layer_valence_top_at": "Γ", "layer_conduction_bottom_at": "k = (0, 0.5)", "layer_band_gap_hse06_eV": 2.53, "layer_band_gap_with_spin_orbit_eV": 1.95, "layer_ionisation_energy_eV": 6.74, "layer_electron_affinity_eV": 4.77, "layer_magnetic_order": "none", "layer_thickness_between_outermost_nuclei_Å": 5.71, "layer_strain_when_freed_percent": {"least": -1.2, "greatest": 0.7}, "layer_spacing_in_the_crystal_Å": 7.49, "shortest_contact_between_layers_Å": 3.46}, "ground_state": {"method": "r²SCAN+rVV10", "program": "dft", "energy_above_hull_meV_per_atom": 92, "magnetic_order": "none"}, "notes_on_the_results": {"notes": ["Where the edges lie is less sure than the gap, since other valleys may come close.", "In HSE06, by the DFT code, at the same positions and without spin–orbit coupling, the layer's gap is 2.53 eV, indirect by 0.18 eV. The crystal's gap in HSE06 is 2.34 eV.", "In the DFT code's r²SCAN+rVV10, the layer's gap is 1.95 eV with spin–orbit coupling and 1.97 eV without.", "The remaining notes are on the crystal's structure and ground state.", "The crystal's relaxation moved far from the starting structure."]}, "run_times": {"this_property": ["r²SCAN+rVV10 single point, 7 runs (12 atoms): from 9 s (10 k-points, cell with vacuum) to 14 s (16 k-points, cell with vacuum) on 4 vCPUs (AMD EPYC), summing to 84 s.", "r²SCAN+rVV10 single point, 2 runs (12 atoms, 4×4×4 k-mesh): 5 to 6 s each on 16 vCPUs (AMD EPYC).", "r²SCAN+rVV10 relaxation in a fixed cell, 5 runs (12 atoms, 16 k-points, cell with vacuum): from 9 s (6 steps) to 11 s (5 steps) on 16 vCPUs (AMD EPYC), summing to 50 s.", "r²SCAN+rVV10 single point with band energies, 4 runs (12 atoms, 16 k-points, cell with vacuum): from 9 s (bands at 30 k-points) to 13 s (bands at 51 k-points) on 16 vCPUs (AMD EPYC), summing to 44 s.", "HSE06 single point with band energies (12 atoms, 12 k-points, bands at 4 k-points, cell with vacuum): 9 s on 32 vCPUs (AMD EPYC).", "HSE06 single point with band energies (12 atoms, 45 k-points, bands at 5 k-points): 15 s on 16 vCPUs (AMD EPYC).", "r²SCAN+rVV10+SOC single point with band energies (12 atoms, 10 k-points, bands at 13 k-points, cell with vacuum): 15 s on 16 vCPUs (AMD EPYC).", "Together these used 46 vCPU-minutes."]}}